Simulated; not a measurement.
{"formula": "YCoNiB2", "space_group": "I-4m2", "property": "optical response and colour of a metal", "method": {"name": "r²SCAN", "program": "dft", "known_error": "In our tests on 21 metals, its reflectance near 633 nm missed the measured one by 4 percentage points in the median, but by 19 to 28 in copper, TiN and AuAl₂, and in an earlier test by 38 in VN."}, "notes": ["The spectrum is that of independent particles, without local fields or spin–orbit coupling. The free electrons' damping isn't calculated, but taken as 0.1 eV. The transitions between bands are smeared by 0.1 eV, and their lifetimes, which would smooth peaks and dips, are left out.", "A reflectance is a flat surface's at normal incidence, and the colour is that of its mirror reflection in daylight. They and ε are means over polarisations. The film is free-standing and has that mean ε, and the sunlight is AM1.5G. The sphere is far smaller than the wavelength, and a value for a range is a mean over photon energy. The dip is the lowest clear local minimum from 390 to 750 nm, and its place is only rough.", "The lowest plasmon is taken as the first energy at which ε₁ rises through zero with an ε₂ under 2, or under 5 if that zero is sharp. The strongest peak of energy loss can lie far higher. Over 8 eV ε₁ often grazes zero, so the plasmon can be many eV wide, and another zero could have counted. Its energy hasn't been tested against measurement.", "The remaining notes are on the crystal's structure and ground state.", "r²SCAN puts the magnetic metals Cr, Fe and Co too low in energy beside many of their compounds, so one that has been made can seem unstable, most of all where that element is among its competing phases."], "values": {"unscreened_plasma_energy_of_free_electrons_eV": 4.5, "least_unscreened_plasma_energy_over_polarisations_eV": 4.17, "polarisation_of_plasmon_and_onset": "along c", "lowest_plasmon_eV": 14.21, "interband_onset_eV": null, "reflectance_percent": {"450 nm": 45, "550 nm": 44, "633 nm": 49, "650 nm": 48}, "permittivity_at_633_nm": {"ε1": 1.4, "ε2": 17}, "dip_in_reflectance": {"wavelength_nm": 520, "reflectance_percent": 42}, "interband_ε2": {"0.5 eV": 19, "0.75 eV": 29, "1 eV": 37, "1.25 eV": 23, "1.5 eV": 15, "2 eV": 16, "3 eV": 12, "5 eV": 8.8}, "colour_CIELAB": {"L*": 73, "a*": 5, "b*": 0, "C*": 5}, "sunlight_absorbed_by_an_opaque_piece_percent": 46, "daylight_through_a_10_nm_film_percent": 32, "width_of_hyperbolic_range_eV": 0.0, "absorption_of_a_small_sphere_in_water_um2_per_um3": {"400 to 700 nm": 18, "700 to 1350 nm": 7.0}, "mean_interband_ε2_from_800_to_2500_nm": 26}, "structure": {"cell": {"a": 3.482, "c": 9.659}, "sites": [["Y", "2a", 0, 0, 0], ["Co", "2c", 0, 0.5, 0.25], ["Ni", "2d", 0, 0.5, 0.75], ["B", "4e", 0, 0, 0.3548]], "relaxed_in": "r²SCAN", "starting_structure": "a calculated one from the Alexandria database"}, "ground_state": {"method": "r²SCAN", "program": "dft", "energy_above_hull_meV_per_atom": 50, "magnetic_order": "none"}, "notes_on_the_results": {"notes": ["The free electrons' plasma energy is 4.50 eV (4.2 across c and 5.1 along c). The plasmon is given for light polarised along c, where the crystal conducts best. That polarisation's ε₁ first rises through zero at 2.02 eV, but with an ε₂ of 7.5 that is too damped to count as a plasmon. The lowest zero that is sharp, or has little loss, is the plasmon at 14.21 eV.", "Up to 8 eV, the mean ε₂ of the transitions between bands has a local peak of 40 at 0.9 eV. For light polarised along c, the ε₂ of the transitions between bands is already over 1 at 0.3 eV, the lowest energy that is looked at, so no onset is given. A clear window, in which it stays under 1 just above the plasmon, is looked for only where the plasmon lies under 5 eV.", "At 633 nm, by axis, ε is 2.5 + 21i across c and −0.75 + 7.6i along c. Depending on the polarisation, it reflects 53% across c and 40% along c, a contrast of 13 points.", "The absorption of a small sphere of it in water has no strong, clear peak between 0.5 and 5 eV, but rises to 57 μm² per μm³ by 5 eV. The sphere's plasmon needs ε₁ near −3.5 and a small ε₂.", "From 3.46 eV to 5.13 eV, ε₁ is negative for one polarisation and positive for another, and that is the widest of several such stretches. But to count as hyperbolic it has to be larger in size than ε₂ in both, and no such range is 0.05 eV wide. Within that stretch it comes nearest at 4.64 eV, where ε is −1.6 + 7.0i across c and 4.1 + 11i along c."]}, "run_times": {"this_property": ["r²SCAN single point with independent-particle optics (5 atoms, 972 k-points, 486-point k-mesh for the optics, 63 bands, k·p interpolation between the k-points): 27 s on 4 vCPUs (AMD EPYC)."]}}